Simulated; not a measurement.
{"formula": "AgIn3Sn2Se8", "space_group": "R3m", "property": "optical response and colour of a metal", "method": {"name": "r²SCAN+rVV10", "program": "dft", "known_error": "In our tests on 21 metals, its reflectance near 633 nm missed the measured one by 4 percentage points in the median, but by 19 to 28 in copper, TiN and AuAl₂, and in an earlier test by 38 in VN."}, "notes": ["The spectrum is that of independent particles, without local fields or spin–orbit coupling. The free electrons' damping isn't calculated, but taken as 0.1 eV. The transitions between bands are smeared by 0.1 eV, and their lifetimes, which would smooth peaks and dips, are left out.", "A reflectance is a flat surface's at normal incidence, and the colour is that of its mirror reflection in daylight. They and ε are means over polarisations. The film is free-standing and has that mean ε, and the sunlight is AM1.5G. The sphere is far smaller than the wavelength, and a value for a range is a mean over photon energy.", "The lowest plasmon is taken as the first energy at which ε₁ rises through zero with an ε₂ under 2, or under 5 if that zero is sharp. The strongest peak of energy loss can lie far higher. Over 8 eV ε₁ often grazes zero, so the plasmon can be many eV wide, and another zero could have counted. Its energy hasn't been tested against measurement."], "values": {"unscreened_plasma_energy_of_free_electrons_eV": 2.14, "least_unscreened_plasma_energy_over_polarisations_eV": 1.76, "polarisation_of_plasmon_and_onset": "across c", "lowest_plasmon_eV": 15.47, "interband_onset_eV": 0.32, "reflectance_percent": {"450 nm": 29, "550 nm": 28, "633 nm": 26, "650 nm": 26}, "permittivity_at_633_nm": {"ε1": 8.1, "ε2": 3.8}, "interband_ε2": {"0.5 eV": 5.8, "0.75 eV": 6.2, "1 eV": 0.98, "1.25 eV": 1.7, "1.5 eV": 3.5, "2 eV": 3.7, "3 eV": 5.6, "5 eV": 10}, "colour_CIELAB": {"L*": 60, "a*": -2, "b*": -2, "C*": 3}, "sunlight_absorbed_by_an_opaque_piece_percent": 72, "daylight_through_a_10_nm_film_percent": 59, "width_of_hyperbolic_range_eV": 0.0, "absorption_of_a_small_sphere_in_water_um2_per_um3": {"400 to 700 nm": 6.6, "700 to 1350 nm": 3.4}, "mean_interband_ε2_from_800_to_2500_nm": 3.5}, "structure": {"cell": {"a": 8.242, "c": 19.269}, "sites": [["Ag", "3a", 0, 0, 0], ["In", "9b", 0.1609, 0.8391, 0.2132], ["Sn", "3a", 0, 0, 0.3726], ["Sn", "3a", 0, 0, 0.7639], ["Se", "3a", 0, 0, 0.1359], ["Se", "3a", 0, 0, 0.6221], ["Se", "9b", 0.149, 0.851, 0.4639], ["Se", "9b", 0.1756, 0.8244, 0.9586]], "relaxed_in": "r²SCAN+rVV10", "starting_structure": "a calculated one from the Alexandria database"}, "ground_state": {"method": "r²SCAN+rVV10", "program": "dft", "energy_above_hull_meV_per_atom": 52, "magnetic_order": "none"}, "notes_on_the_results": {"notes": ["The free electrons' plasma energy is 2.14 eV (2.3 across c and 1.8 along c). The plasmon is given for light polarised across c, where the crystal conducts best. That polarisation's ε₁ first rises through zero at 0.91 eV, but with an ε₂ of 3.3 that is too damped to count as a plasmon. With such a loss a zero counts only if its width is under a fifth of its energy, and this one's width is 0.27 eV, which depends on the assumed damping. The lowest zero that is sharp, or has little loss, is the plasmon at 15.47 eV.", "Up to 8 eV, the mean ε₂ of the transitions between bands has local peaks of 8.0 at 0.6 eV, 4.6 at 1.7 eV and 13 at 4.1 eV. For light polarised across c, the ε₂ of the transitions between bands first reaches 1 at 0.32 eV. A clear window, in which it stays under 1 just above the plasmon, is looked for only where the plasmon lies under 5 eV.", "At 633 nm, depending on the polarisation, it reflects 25% across c and 27% along c, a contrast of 2 points.", "Between 0.5 and 5 eV, a small sphere of it in water absorbs with its most prominent peak at 0.86 eV, where its cross-section for each volume is 12 μm² per μm³ and ε is −1.1 + 4.6i for the polarisation that absorbs most. By 5 eV that cross-section has risen further, to 41. The sphere's plasmon needs ε₁ near −3.5 and a small ε₂.", "From 0.51 eV to 0.90 eV, ε₁ is negative for one polarisation and positive for another. But to count as hyperbolic it has to be larger in size than ε₂ in both, and no such range is 0.05 eV wide. Within that stretch it comes nearest at 0.76 eV, where ε is −2.8 + 8.0i across c and 3.2 + 4.8i along c."]}, "run_times": {"this_property": ["r²SCAN+rVV10 single point with independent-particle optics (14 atoms, 196 k-points, 98-point k-mesh for the optics, 212 bands, k·p interpolation between the k-points): 43 s on 16 vCPUs (AMD EPYC)."]}}